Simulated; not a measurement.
{"material": "amorphous SiO₂/largely crystalline HfO₂ with an oxide layer of 75% Pb and 25% V", "family": "dipole layers between amorphous silica and largely crystalline hafnia", "design": {"dopant": "Pb", "codopant": "V", "share": 25}, "added_cations_1e14_per_cm2": {"Pb": 5.44, "V": 1.81}, "method": "Learned potentials made this structure. NEP89 quenched the two films, and PET-MAD relaxed them, and then, with every mass set to 25 u, melted the middle of the stack at 5000 K, held it at 3200 K for 4.5 ps, cooled it to 1400 K in 9 ps and then to 100 K, and relaxed it. r²SCAN at 500 eV (PAW, Γ point, dipole correction) then relaxed it for up to 12 steps, towards 0.12 eV/Å. Atoms tagged 0 stayed where the potentials put them, and those tagged 2 moved as one body. The undoped stacks' and crystalline oxides' values were calculated beforehand in the DFT code, with the same PAW files. A threshold shift is the vacuum step of a blank, which is the same stack with a layer of HfO₂, less this stack's.", "check_against_measurements": "This method missed its check: for six elements, differences between mean shifts were 0.32 V off, where 0.25 was allowed and predicting no change gives 0.44. That supports a large change's direction, and not its size. The other quantities are unchecked. No measured shift was compared for Pb. No measured shift was compared for V.", "limits": "There is no silicon channel, gate metal or fixed charge, and the layer was put at the interface by hand. The potentials have no explicit long-range electrostatics. PET-MAD's energies favour large dipoles more than r²SCAN's do, so it probably exaggerates differences between layers. The slab's free faces can set its gap. The melt's height is fixed by an assumed volume for each oxide, which the added thickness mostly repeats.", "note": "This is one small glass. Its step scatters from glass to glass by 0.6 to 1.2 V, depending on the layer, so only the mean of many is a prediction. A state's shares are as the DFT code divides it among the atoms, and another division would give other shares.", "zero_of_the_shifts": "The blank only adds HfO₂ to HfO₂, which should shift nothing, yet its vacuum step lies 0.26 ± 0.05 V from that of the stack with no layer, for an unknown cause. So the zero of these shifts is unsure by about that much, and those from the blank were mostly more negative than the measured ones.", "threshold_shift_of_all_cells_V": {"mean": -0.784, "standard_error": 0.07, "cells": 127, "mean_from_the_stack_with_no_layer": -0.523}, "r2SCAN": {"vacuum_step_hafnia_less_silica_eV": 0.067, "slab_gap_eV": 2.606, "highest_filled_state_shares": {"Si": 0.0, "O": 0.95, "Hf": 0.05, "Pb": 0.0, "V": 0.0}, "lowest_empty_state_shares": {"Si": 0.0, "O": 0.28, "Hf": 0.01, "Pb": 0.22, "V": 0.49}, "threshold_shift_V": -1.862, "largest_force_left_eV_per_angstrom": 0.388, "dopants": {"Pb": {"effective_coordination_number": 3.29, "oxygen_bond_angstrom": 2.332, "share_of_its_oxygens_on_Si": 0.29, "share_of_its_oxygens_on_Hf": 0.47}, "V": {"effective_coordination_number": 3.87, "oxygen_bond_angstrom": 1.709, "share_of_its_oxygens_on_Si": 0.12, "share_of_its_oxygens_on_Hf": 0.38}}, "Si_O_Si_bridges": 46, "oxygens_on_one_Si": 4, "O_O_bonds": 0}, "structure_from_the_learned_potentials": {"cell_angstrom": [10.5, 10.5, 30.0], "elements": "Si O O Si O O Si O O O O O O O O O O O Si Si O Si O O O O Si Si O O Si O O Si Si O Si O Si Si O O O O Si Si O O O O O O O Si Si O O O Si Si Si O O Si O O O Si O O O Si O O O O Hf O O O O Hf O O O O Hf O O O O O O Hf O Hf O O Hf O O O O Hf Hf Hf Hf Hf O Hf Hf Hf Hf O Hf Hf Hf O Hf O O O O Hf O Hf O O O O O O O O O O Hf O O Hf O Hf O O O Pb O Pb V V Pb O Pb Pb O O O O O O O Pb O", "tags": "0010011010001101100100001001101110110010011110000110110111001001011101011112112111121122221212222122122211212111212211221112211122121222112221121111111111111111111", "positions_angstrom": [[9.808, 4.388, 6.168], [6.827, 3.411, 7.962], [9.395, 6.334, 12.168], [0.954, 9.727, 6.616], [6.502, 7.398, 5.62], [4.972, 6.829, 10.069], [3.008, 4.498, 9.318], [2.878, 5.903, 8.524], [8.589, 7.444, 9.968], [0.759, 0.532, 5.63], [5.803, 4.938, 6.172], [9.678, 7.114, 7.624], [5.662, 4.083, 14.721], [4.139, 1.091, 11.691], [9.866, 4.404, 7.783], [3.001, 8.292, 9.463], [9.442, 1.353, 12.042], [4.779, 7.23, 7.457], [6.358, 0.833, 6.604], [8.522, 0.229, 11.318], [8.28, 4.0, 5.774], [10.03, 7.358, 6.06], [0.396, 3.266, 5.676], [7.738, 0.859, 7.502], [6.154, 4.567, 10.262], [0.888, 8.255, 5.934], [6.811, 3.658, 6.366], [9.937, 6.87, 10.735], [2.08, 9.986, 11.262], [4.859, 0.7, 7.32], [0.059, 4.179, 9.198], [2.907, 7.664, 12.145], [5.938, 2.834, 12.451], [3.263, 0.778, 7.754], [5.814, 3.413, 9.187], [3.506, 4.809, 10.858], [3.914, 7.117, 8.8], [10.159, 9.804, 7.638], [5.661, 1.612, 11.461], [6.037, 6.415, 6.815], [4.265, 3.652, 8.781], [10.337, 3.787, 12.537], [5.923, 1.985, 9.92], [1.622, 3.741, 9.133], [4.998, 5.476, 10.973], [0.844, 1.93, 6.48], [7.196, 6.24, 7.974], [6.655, 10.052, 5.623], [10.175, 5.834, 5.494], [1.528, 1.986, 11.406], [10.5, 5.579, 9.974], [2.39, 1.992, 7.044], [0.628, 7.939, 10.763], [2.689, 0.929, 10.912], [7.415, 8.677, 6.017], [8.643, 9.292, 12.022], [9.883, 3.028, 10.115], [3.08, 1.005, 9.347], [9.21, 0.554, 8.149], [8.287, 7.394, 8.392], [10.476, 2.511, 11.542], [6.299, 2.237, 5.759], [8.869, 8.301, 5.373], [2.196, 8.396, 10.91], [10.222, 1.77, 7.68], [7.831, 4.463, 13.183], [6.834, 0.448, 11.681], [6.223, 4.227, 13.25], [7.6, 8.695, 7.659], [8.885, 0.303, 9.736], [2.43, 9.941, 7.284], [9.36, 4.971, 13.068], [8.058, 3.089, 18.934], [6.327, 8.037, 20.658], [6.3, 5.508, 20.924], [6.289, 9.038, 24.616], [6.299, 4.205, 19.32], [1.78, 6.184, 15.488], [2.791, 9.04, 24.618], [8.106, 5.593, 18.982], [9.772, 8.041, 20.793], [9.79, 9.474, 19.35], [8.085, 0.264, 18.965], [4.536, 6.635, 22.614], [1.081, 3.477, 15.193], [5.979, 9.588, 17.007], [4.534, 2.637, 24.19], [9.787, 6.599, 24.575], [1.037, 9.36, 22.805], [2.787, 3.786, 24.627], [6.329, 2.73, 20.768], [6.285, 1.344, 24.561], [4.528, 0.297, 18.997], [2.788, 10.475, 23.084], [1.03, 1.389, 22.605], [6.289, 10.475, 23.088], [4.533, 1.384, 22.604], [8.113, 8.263, 18.816], [9.789, 10.479, 23.091], [9.789, 9.042, 24.623], [9.76, 5.478, 20.937], [4.538, 9.358, 22.799], [8.038, 1.388, 22.609], [4.539, 7.891, 24.194], [1.058, 1.605, 20.448], [8.058, 1.643, 20.451], [1.035, 2.637, 24.195], [2.804, 4.243, 19.291], [6.282, 3.786, 24.618], [1.051, 6.913, 20.499], [8.048, 6.94, 20.503], [9.863, 4.236, 19.261], [8.04, 7.891, 24.195], [6.352, 4.536, 17.223], [6.286, 5.226, 23.094], [2.786, 5.226, 23.1], [4.533, 6.933, 20.482], [9.831, 5.461, 14.525], [1.038, 7.893, 24.2], [9.786, 1.346, 24.565], [4.504, 5.584, 18.961], [2.75, 0.206, 20.896], [3.077, 9.606, 16.995], [9.788, 5.229, 23.101], [8.041, 6.637, 22.613], [2.782, 9.459, 19.189], [9.802, 0.223, 20.952], [6.301, 0.215, 20.898], [8.038, 4.111, 22.808], [8.042, 9.36, 22.802], [1.096, 5.48, 19.129], [2.788, 6.598, 24.571], [2.85, 5.512, 20.976], [2.783, 1.344, 24.556], [1.037, 4.112, 22.813], [6.291, 6.595, 24.565], [6.278, 9.501, 19.17], [2.888, 4.159, 17.185], [4.533, 4.108, 22.803], [8.036, 2.64, 24.195], [9.785, 3.788, 24.627], [4.562, 1.627, 20.481], [2.777, 2.739, 20.697], [1.034, 6.64, 22.617], [2.773, 8.029, 20.698], [2.341, 8.273, 14.238], [4.521, 1.198, 15.901], [8.047, 6.164, 16.869], [0.606, 4.971, 15.701], [4.541, 9.98, 16.185], [4.353, 5.645, 16.542], [4.529, 8.295, 18.949], [6.457, 2.512, 16.183], [6.636, 8.567, 12.389], [4.467, 9.077, 14.677], [10.003, 4.856, 17.105], [4.612, 3.051, 18.984], [9.841, 2.746, 20.685], [5.51, 5.547, 12.509], [0.983, 0.274, 18.916], [1.062, 2.978, 18.818], [2.171, 2.086, 16.759], [0.975, 8.294, 18.922]]}, "structure_after_r2SCAN": {"cell_angstrom": [10.5, 10.5, 30.0], "elements": "Si O O Si O O Si O O O O O O O O O O O Si Si O Si O O O O Si Si O O Si O O Si Si O Si O Si Si O O O O Si Si O O O O O O O Si Si O O O Si Si Si O O Si O O O Si O O O Si O O O O Hf O O O O Hf O O O O Hf O O O O O O Hf O Hf O O Hf O O O O Hf Hf Hf Hf Hf O Hf Hf Hf Hf O Hf Hf Hf O Hf O O O O Hf O Hf O O O O O O O O O O Hf O O Hf O Hf O O O Pb O Pb V V Pb O Pb Pb O O O O O O O Pb O", "tags": "0010011010001101100100001001101110110010011110000110110111001001011101011112112111121122221212222122122211212111212211221112211122121222112221121111111111111111111", "positions_angstrom": [[9.808, 4.388, 6.168], [6.827, 3.411, 7.962], [9.578, 6.396, 12.169], [0.954, 9.727, 6.616], [6.502, 7.398, 5.62], [4.969, 6.801, 10.05], [3.023, 4.507, 9.337], [2.878, 5.903, 8.524], [8.642, 7.454, 9.953], [0.759, 0.532, 5.63], [5.803, 4.938, 6.172], [9.678, 7.114, 7.624], [6.092, 4.193, 14.768], [4.216, 1.118, 11.711], [9.866, 4.404, 7.783], [3.048, 8.333, 9.432], [9.549, 1.385, 12.038], [4.779, 7.23, 7.457], [6.358, 0.833, 6.604], [8.599, 0.252, 11.347], [8.28, 4.0, 5.774], [10.03, 7.358, 6.06], [0.396, 3.266, 5.676], [7.738, 0.859, 7.502], [6.175, 4.573, 10.254], [0.888, 8.255, 5.934], [6.811, 3.658, 6.366], [10.013, 6.922, 10.707], [2.177, 10.008, 11.29], [4.859, 0.7, 7.32], [0.085, 4.207, 9.192], [3.026, 7.686, 12.083], [6.002, 2.886, 12.472], [3.263, 0.778, 7.754], [5.817, 3.415, 9.196], [3.533, 4.806, 10.876], [3.914, 7.117, 8.8], [10.159, 9.804, 7.638], [5.751, 1.639, 11.498], [6.037, 6.415, 6.815], [4.265, 3.652, 8.781], [10.536, 3.822, 12.46], [5.937, 1.999, 9.935], [1.642, 3.753, 9.112], [5.03, 5.476, 10.992], [0.844, 1.93, 6.48], [7.196, 6.24, 7.974], [6.655, 10.052, 5.623], [10.175, 5.834, 5.494], [1.617, 2.003, 11.359], [10.55, 5.619, 9.937], [2.39, 1.992, 7.044], [0.712, 7.984, 10.696], [2.782, 0.944, 10.918], [7.415, 8.677, 6.017], [8.75, 9.331, 12.035], [9.921, 3.046, 10.096], [3.136, 0.994, 9.344], [9.21, 0.554, 8.149], [8.287, 7.394, 8.392], [10.569, 2.522, 11.499], [6.299, 2.237, 5.759], [8.869, 8.301, 5.373], [2.267, 8.433, 10.891], [10.222, 1.77, 7.68], [8.025, 4.484, 13.001], [6.941, 0.522, 11.693], [6.43, 4.26, 13.224], [7.6, 8.695, 7.659], [8.922, 0.342, 9.737], [2.43, 9.941, 7.284], [9.553, 4.996, 12.997], [9.387, 3.532, 18.618], [7.69, 8.499, 20.354], [7.65, 5.97, 20.616], [7.658, 9.488, 24.296], [7.673, 4.698, 19.01], [2.246, 6.48, 14.843], [4.16, 9.491, 24.298], [9.421, 6.042, 18.706], [11.126, 8.5, 20.471], [11.155, 9.914, 19.034], [9.434, 0.696, 18.658], [5.904, 7.085, 22.293], [1.893, 3.731, 14.964], [7.249, 9.911, 16.646], [5.903, 3.088, 23.87], [11.156, 7.049, 24.254], [2.406, 9.81, 22.484], [4.156, 4.236, 24.307], [7.658, 3.214, 20.448], [7.654, 1.795, 24.24], [5.889, 0.703, 18.646], [4.157, 10.925, 22.764], [2.398, 1.84, 22.284], [7.658, 10.926, 22.767], [5.902, 1.835, 22.284], [9.458, 8.688, 18.475], [11.158, 10.93, 22.77], [11.158, 9.493, 24.302], [11.124, 5.938, 20.618], [5.907, 9.808, 22.478], [9.407, 1.839, 22.288], [5.908, 8.342, 23.874], [2.42, 2.031, 20.124], [9.398, 2.088, 20.136], [2.404, 3.088, 23.874], [4.127, 4.692, 18.937], [7.651, 4.236, 24.297], [2.405, 7.336, 20.183], [9.405, 7.401, 20.218], [11.178, 4.673, 18.975], [9.409, 8.342, 23.875], [7.636, 5.184, 16.885], [7.654, 5.676, 22.773], [4.155, 5.677, 22.78], [5.88, 7.356, 20.186], [10.102, 5.372, 14.463], [2.407, 8.344, 23.879], [11.154, 1.797, 24.245], [5.831, 5.962, 18.688], [4.124, 0.661, 20.56], [4.386, 9.789, 16.694], [11.156, 5.679, 22.781], [9.41, 7.088, 22.292], [4.14, 9.857, 18.875], [11.178, 0.677, 20.619], [7.65, 0.679, 20.557], [9.407, 4.562, 22.487], [9.41, 9.81, 22.482], [2.436, 5.896, 18.797], [4.157, 7.049, 24.25], [4.18, 5.957, 20.651], [4.152, 1.794, 24.235], [2.406, 4.563, 22.492], [7.66, 7.046, 24.245], [7.625, 9.921, 18.849], [4.197, 4.548, 16.887], [5.902, 4.559, 22.482], [9.404, 3.09, 23.874], [11.154, 4.239, 24.306], [5.942, 2.045, 20.129], [4.187, 3.178, 20.278], [2.402, 7.09, 22.296], [4.126, 8.47, 20.388], [3.102, 8.453, 14.152], [5.648, 1.312, 15.441], [9.192, 6.856, 16.643], [1.217, 5.196, 15.27], [5.789, 10.168, 15.798], [5.62, 6.05, 16.209], [5.899, 8.687, 18.648], [7.255, 2.846, 16.34], [6.682, 8.559, 12.367], [5.692, 9.171, 14.291], [11.158, 5.269, 16.866], [6.088, 3.389, 18.465], [11.188, 3.187, 20.375], [5.603, 5.539, 12.515], [2.351, 0.697, 18.591], [2.361, 3.39, 18.48], [3.304, 2.555, 16.425], [2.33, 8.706, 18.604]]}, "run_times": ["melt and quench of 2 cells with the learned potential PET-MAD, 64 runs (163 atoms): 3,244 to 5,828 s each on 4 vCPUs (AMD EPYC, Intel Xeon).", "r²SCAN relaxation, 127 runs (163 atoms): 108 to 819 s each on 16 vCPUs (AMD EPYC, Intel Xeon).", "HSE06 single point, 4 runs (163 atoms): 756 to 891 s each on 16 vCPUs (AMD EPYC)."]}